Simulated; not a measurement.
{"formula": "Li2MnI4", "space_group": "I-42m", "property": "magnetic ground state among collinear orders", "method": {"name": "r²SCAN+U+rVV10 (U = 1.7 eV on Mn)", "program": "dft", "known_error": "On oxides and halides with a U in our tests, it told rightly whether a magnet has a net moment or is an antiferromagnet in 158 of 184, missed measured ordered moments by 0.3 μB on average, and gave an order to 10 of 11 that really have none. Its competing phases and elements may have used any of our builds. Put on one zero, their energies agreed within 0.13 meV per atom in nine of ten, but about one magnetic run in fifty ended in another state."}, "notes": ["The moments are spins alone, and a site's is that within a sphere whose radius is about 0.4 of its atom's shortest bond.", "The values with spin–orbit coupling rest on a further run, with no atom moved and the spins started along c. All the others leave it out.", "In our tests on five chlorides and bromides, the gap in r²SCAN with a U was up to 1.5 eV too narrow.", "With spin–orbit coupling a gap in r²SCAN+U+rVV10 is usually too narrow, so it needn't be nearer the real one than the gap without."], "caution": "Some of these results are doubtful; see the notes after them.", "values": {"magnetic_order": "antiferromagnetic", "kind_of_order_is_decided_in_this_method": true, "net_moment_μB_per_formula_unit": 0.0, "site_moments_μB": {"Mn": [4.51, -4.51]}, "with_spin_orbit": {"sizes_of_spin_moments_μB": {"Mn": 4.51}}, "without_it_on_the_same_k_points": {"sizes_of_spin_moments_μB": {"Mn": 4.51}}, "list_of_orders": [{"order": "the ground state's order (spins opposed in none of the Mn–Mn pairs at 6.87 Å and all at 7.14 Å)", "energy_meV_per_magnetic_atom": -0.6}, {"order": "spins opposed in all of the Mn–Mn pairs at 6.87 Å and half at 7.14 Å", "energy_meV_per_magnetic_atom": -0.5}, {"order": "spins opposed in half of the Mn–Mn pairs at 6.87 Å and half at 7.14 Å", "energy_meV_per_magnetic_atom": -0.5}, {"order": "parallel spins", "energy_meV_per_magnetic_atom": 0}]}, "structure": {"cell": {"a": 6.868, "c": 10.464}, "sites": [["Li", "4c", 0, 0.5, 0], ["Mn", "2a", 0, 0, 0], ["I", "8i", 0.2416, 0.2416, 0.132]], "relaxed_in": "r²SCAN+U+rVV10 (U = 1.7 eV on Mn)", "starting_structure": "a calculated one from the Alexandria database"}, "ground_state": {"method": "r²SCAN+U+rVV10", "program": "dft", "energy_above_hull_meV_per_atom": 53}, "notes_on_the_results": {"notes": ["By their coarse meshes of k-points, the list's energies can be several meV off.", "The lowest orders that were compared lie within 1 meV per magnetic atom of each other, so in this method the crystal would order only below about 10 K, if at all, unless other pairs of spins couple more strongly.", "The crystal's relaxation moved far from the starting structure.", "Another structure of this formula, one built by analogy in space group Cmmm, lies 52 meV per atom below the crystal.", "Spins are parallel out to 6.87 Å, and opposed in all of the Mn–Mn pairs at 7.14 Å and in none at 9.71 Å. The spins form alternating (001) layers, 5.2 Å apart. With its spins parallel, the net moment is 5.00 μB per formula unit, which counts the spin outside the spheres too.", "This is the lowest state found from seven collinear starts. The list's distances and energies, per Mn, are from rougher runs with fewer k-points, on the structure relaxed from parallel spins. With the full k-points, and relaxed only where that promised a gain, this state lies 0.6 meV per Mn below parallel spins. Relaxing this order promised next to no gain, so its structure is the one to which the parallel start relaxed."]}}